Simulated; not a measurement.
{"formula": "Ga2Al4O8(O2)", "space_group": "Pnnm", "property": "infrared spectrum", "method": {"name": "r²SCAN, from the harmonic vibrations at Γ and the Born charges", "program": "dft", "known_error": "In our tests of r²SCAN on 200 measured infrared and Raman lines of 41 crystals, half of the frequencies were within 1.6% and nine in ten within 7%, soft ones worst, but no intensity was compared with a measurement."}, "notes": ["By symmetry, the optical modes are 14Ag + 14B1g + 10B2g + 10B3g, seen in Raman spectra alone; 8B1u + 14B2u + 14B3u, seen in infrared spectra alone; and 9Au, seen in neither.", "Only a few kinds of bond are examined in naming a mode's motion, so it may also stretch others.", "The lines are at their harmonic, transverse frequencies, and a negative one is imaginary. Stability away from Γ wasn't calculated. Intensities are areas, averaged over directions and for a mole of the formula as it's written. A relative one has the largest as 100, and is null where symmetry forbids the line. Brackets give the direction of the field that is absorbed. Only the main shares of the kinetic energy are given.", "The remaining notes are on the crystal's structure and ground state.", "The gap in r²SCAN is typically 20 to 30% too narrow, by our tests."], "caution": "Some of these results are doubtful; see the notes after them.", "structure": {"cell": {"a": 7.838, "b": 8.345, "c": 5.875}, "sites": [["Ga", "4g", 0.1984, 0.2794, 0], ["Al", "4e", 0, 0, 0.2493], ["Al", "4g", 0.2073, 0.7004, 0], ["O", "4g", 0.006, 0.5869, 0], ["O", "4g", 0.1019, 0.8844, 0], ["O", "4g", 0.3821, 0.4057, 0], ["O", "8h", 0.1757, 0.1609, 0.2556]], "relaxed_in": "r²SCAN", "starting_structure": "a calculated one from the Alexandria database"}, "values": {"infrared_active_lines": 36, "strongest_line_cm-1": null, "as_calculated_for_the_unstable_structure": {"strongest_line_cm-1": 483, "its_intensity_km_per_mol": 1904, "total_intensity_km_per_mol": 9942, "highest_polar_longitudinal_frequency_cm-1": 952, "lines": [{"frequency_cm-1": -39, "symmetry": "B2g", "relative_intensity": null, "raman_active": true, "kinetic_energy": "O 98%", "motion": "turns O₂ groups"}, {"frequency_cm-1": 99, "symmetry": "B3g", "relative_intensity": null, "raman_active": true, "kinetic_energy": "O 99%", "motion": "turns O₂ groups"}, {"frequency_cm-1": 108, "symmetry": "Ag", "relative_intensity": null, "raman_active": true, "kinetic_energy": "Ga 46%, O 45%"}, {"frequency_cm-1": 118, "symmetry": "B1g", "relative_intensity": null, "raman_active": true, "kinetic_energy": "O 81%"}, {"frequency_cm-1": 125, "symmetry": "B1u (∥ c)", "relative_intensity": 0, "raman_active": false, "kinetic_energy": "O 97%", "motion": "shifts O₂ groups"}, {"frequency_cm-1": 127, "symmetry": "B3u (∥ a)", "relative_intensity": 0, "raman_active": false, "kinetic_energy": "Ga 56%, O 31%"}, {"frequency_cm-1": 131, "symmetry": "Au", "relative_intensity": null, "raman_active": false, "kinetic_energy": "Ga 51%, O 26%, Al 23%"}, {"frequency_cm-1": 133, "symmetry": "B2u (∥ b)", "relative_intensity": 0, "raman_active": false, "kinetic_energy": "Ga 64%, O 20%, Al 16%"}, {"frequency_cm-1": 146, "symmetry": "B2g", "relative_intensity": null, "raman_active": true, "kinetic_energy": "Ga 62%, O 24%"}, {"frequency_cm-1": 146, "symmetry": "B3g", "relative_intensity": null, "raman_active": true, "kinetic_energy": "Ga 62%, O 24%"}, {"frequency_cm-1": 167, "symmetry": "Au", "relative_intensity": null, "raman_active": false, "kinetic_energy": "O 98%", "motion": "shifts O₂ groups"}, {"frequency_cm-1": 180, "symmetry": "B2u (∥ b)", "relative_intensity": 0, "raman_active": false, "kinetic_energy": "O 60%, Al 23%, Ga 17%"}, {"frequency_cm-1": 199, "symmetry": "B1g", "relative_intensity": null, "raman_active": true, "kinetic_energy": "Ga 90%"}, {"frequency_cm-1": 201, "symmetry": "B3g", "relative_intensity": null, "raman_active": true, "kinetic_energy": "O 79%"}, {"frequency_cm-1": 201, "symmetry": "B3u (∥ a)", "relative_intensity": 2, "raman_active": false, "kinetic_energy": "Al 50%, O 32%, Ga 18%"}, {"frequency_cm-1": 206, "symmetry": "Ag", "relative_intensity": null, "raman_active": true, "kinetic_energy": "Ga 76%, O 20%"}, {"frequency_cm-1": 215, "symmetry": "B3u (∥ a)", "relative_intensity": 0, "raman_active": false, "kinetic_energy": "O 48%, Ga 29%, Al 23%"}, {"frequency_cm-1": 219, "symmetry": "B2u (∥ b)", "relative_intensity": 1, "raman_active": false, "kinetic_energy": "O 39%, Ga 31%, Al 30%"}, {"frequency_cm-1": 234, "symmetry": "Au", "relative_intensity": null, "raman_active": false, "kinetic_energy": "Al 53%, O 36%"}, {"frequency_cm-1": 238, "symmetry": "Ag", "relative_intensity": null, "raman_active": true, "kinetic_energy": "O 52%, Ga 47%"}, {"frequency_cm-1": 242, "symmetry": "B2g", "relative_intensity": null, "raman_active": true, "kinetic_energy": "O 83%"}, {"frequency_cm-1": 248, "symmetry": "B1u (∥ c)", "relative_intensity": 0, "raman_active": false, "kinetic_energy": "Al 42%, O 29%, Ga 28%"}, {"frequency_cm-1": 249, "symmetry": "Au", "relative_intensity": null, "raman_active": false, "kinetic_energy": "O 93%"}, {"frequency_cm-1": 257, "symmetry": "B1g", "relative_intensity": null, "raman_active": true, "kinetic_energy": "Ga 69%, O 27%"}, {"frequency_cm-1": 268, "symmetry": "B3u (∥ a)", "relative_intensity": 1, "raman_active": false, "kinetic_energy": "O 71%, Ga 18%"}, {"frequency_cm-1": 276, "symmetry": "Ag", "relative_intensity": null, "raman_active": true, "kinetic_energy": "O 62%, Al 37%"}, {"frequency_cm-1": 278, "symmetry": "B2g", "relative_intensity": null, "raman_active": true, "kinetic_energy": "Al 64%, O 30%"}, {"frequency_cm-1": 282, "symmetry": "B1u (∥ c)", "relative_intensity": 4, "raman_active": false, "kinetic_energy": "O 88%"}, {"frequency_cm-1": 291, "symmetry": "B2u (∥ b)", "relative_intensity": 3, "raman_active": false, "kinetic_energy": "O 54%, Al 45%"}, {"frequency_cm-1": 299, "symmetry": "B3g", "relative_intensity": null, "raman_active": true, "kinetic_energy": "Al 73%, O 25%"}, {"frequency_cm-1": 307, "symmetry": "B3u (∥ a)", "relative_intensity": 8, "raman_active": false, "kinetic_energy": "O 71%, Ga 16%"}, {"frequency_cm-1": 309, "symmetry": "Ag", "relative_intensity": null, "raman_active": true, "kinetic_energy": "O 59%, Al 39%"}, {"frequency_cm-1": 316, "symmetry": "B2u (∥ b)", "relative_intensity": 12, "raman_active": false, "kinetic_energy": "O 77%, Ga 19%"}, {"frequency_cm-1": 326, "symmetry": "B1g", "relative_intensity": null, "raman_active": true, "kinetic_energy": "O 66%, Al 30%"}, {"frequency_cm-1": 330, "symmetry": "B1g", "relative_intensity": null, "raman_active": true, "kinetic_energy": "O 77%, Al 22%"}, {"frequency_cm-1": 338, "symmetry": "B3g", "relative_intensity": null, "raman_active": true, "kinetic_energy": "Al 83%, O 16%", "motion": "stretches Al–O"}, {"frequency_cm-1": 341, "symmetry": "B2g", "relative_intensity": null, "raman_active": true, "kinetic_energy": "Al 78%, O 22%", "motion": "stretches Al–O"}, {"frequency_cm-1": 359, "symmetry": "B1u (∥ c)", "relative_intensity": 0, "raman_active": false, "kinetic_energy": "O 70%, Al 27%"}, {"frequency_cm-1": 367, "symmetry": "B2u (∥ b)", "relative_intensity": 0, "raman_active": false, "kinetic_energy": "O 71%, Al 26%"}, {"frequency_cm-1": 376, "symmetry": "B1g", "relative_intensity": null, "raman_active": true, "kinetic_energy": "Al 54%, O 43%"}, {"frequency_cm-1": 382, "symmetry": "B3g", "relative_intensity": null, "raman_active": true, "kinetic_energy": "O 93%", "motion": "stretches Al–O"}, {"frequency_cm-1": 386, "symmetry": "Ag", "relative_intensity": null, "raman_active": true, "kinetic_energy": "O 87%"}, {"frequency_cm-1": 392, "symmetry": "B2g", "relative_intensity": null, "raman_active": true, "kinetic_energy": "O 82%, Al 17%", "motion": "stretches Al–O"}, {"frequency_cm-1": 397, "symmetry": "B3u (∥ a)", "relative_intensity": 3, "raman_active": false, "kinetic_energy": "O 63%, Al 34%"}, {"frequency_cm-1": 423, "symmetry": "Au", "relative_intensity": null, "raman_active": false, "kinetic_energy": "Al 43%, O 42%"}, {"frequency_cm-1": 429, "symmetry": "B3u (∥ a)", "relative_intensity": 0, "raman_active": false, "kinetic_energy": "O 70%, Al 26%", "motion": "shifts O₂ groups"}, {"frequency_cm-1": 430, "symmetry": "Ag", "relative_intensity": null, "raman_active": true, "kinetic_energy": "Al 55%, O 38%"}, {"frequency_cm-1": 449, "symmetry": "B2u (∥ b)", "relative_intensity": 36, "raman_active": false, "kinetic_energy": "O 67%, Al 27%", "motion": "shifts O₂ groups"}, {"frequency_cm-1": 458, "symmetry": "B2g", "relative_intensity": null, "raman_active": true, "kinetic_energy": "Al 52%, O 40%", "motion": "stretches Al–O"}, {"frequency_cm-1": 461, "symmetry": "B1g", "relative_intensity": null, "raman_active": true, "kinetic_energy": "O 53%, Al 44%"}, {"frequency_cm-1": 472, "symmetry": "B3g", "relative_intensity": null, "raman_active": true, "kinetic_energy": "Al 49%, O 49%", "motion": "stretches Al–O"}, {"frequency_cm-1": 483, "symmetry": "Au", "relative_intensity": null, "raman_active": false, "kinetic_energy": "O 60%, Al 39%", "motion": "stretches Al–O"}, {"frequency_cm-1": 483, "symmetry": "B1u (∥ c)", "relative_intensity": 100, "raman_active": false, "kinetic_energy": "O 59%, Al 40%", "motion": "stretches Al–O"}, {"frequency_cm-1": 492, "symmetry": "B3u (∥ a)", "relative_intensity": 75, "raman_active": false, "kinetic_energy": "Al 67%, O 30%", "motion": "stretches Al–O"}, {"frequency_cm-1": 498, "symmetry": "B2u (∥ b)", "relative_intensity": 30, "raman_active": false, "kinetic_energy": "Al 70%, O 26%", "motion": "stretches Al–O"}, {"frequency_cm-1": 508, "symmetry": "B2u (∥ b)", "relative_intensity": 3, "raman_active": false, "kinetic_energy": "O 57%, Al 41%"}, {"frequency_cm-1": 521, "symmetry": "B1u (∥ c)", "relative_intensity": 1, "raman_active": false, "kinetic_energy": "O 58%, Al 29%"}, {"frequency_cm-1": 523, "symmetry": "B3u (∥ a)", "relative_intensity": 0, "raman_active": false, "kinetic_energy": "O 57%, Al 39%"}, {"frequency_cm-1": 532, "symmetry": "B1g", "relative_intensity": null, "raman_active": true, "kinetic_energy": "Al 86%", "motion": "stretches Al–O"}, {"frequency_cm-1": 535, "symmetry": "Au", "relative_intensity": null, "raman_active": false, "kinetic_energy": "O 98%", "motion": "stretches Al–O"}, {"frequency_cm-1": 545, "symmetry": "B3g", "relative_intensity": null, "raman_active": true, "kinetic_energy": "O 67%, Al 22%", "motion": "stretches Al–O"}, {"frequency_cm-1": 556, "symmetry": "Ag", "relative_intensity": null, "raman_active": true, "kinetic_energy": "Al 83%", "motion": "stretches Al–O"}, {"frequency_cm-1": 563, "symmetry": "B2g", "relative_intensity": null, "raman_active": true, "kinetic_energy": "O 75%, Al 22%", "motion": "stretches Al–O"}, {"frequency_cm-1": 594, "symmetry": "B3u (∥ a)", "relative_intensity": 8, "raman_active": false, "kinetic_energy": "O 65%, Al 35%", "motion": "shifts O₂ groups"}, {"frequency_cm-1": 609, "symmetry": "B2u (∥ b)", "relative_intensity": 25, "raman_active": false, "kinetic_energy": "O 67%, Al 29%", "motion": "stretches Al–O"}, {"frequency_cm-1": 629, "symmetry": "Ag", "relative_intensity": null, "raman_active": true, "kinetic_energy": "O 76%, Al 19%", "motion": "stretches Al–O and Ga–O"}, {"frequency_cm-1": 642, "symmetry": "B2g", "relative_intensity": null, "raman_active": true, "kinetic_energy": "O 76%", "motion": "stretches Ga–O and Al–O"}, {"frequency_cm-1": 648, "symmetry": "B3g", "relative_intensity": null, "raman_active": true, "kinetic_energy": "O 79%", "motion": "stretches Al–O and Ga–O"}, {"frequency_cm-1": 664, "symmetry": "B2u (∥ b)", "relative_intensity": 14, "raman_active": false, "kinetic_energy": "O 79%", "motion": "stretches Al–O and Ga–O"}, {"frequency_cm-1": 669, "symmetry": "B3u (∥ a)", "relative_intensity": 29, "raman_active": false, "kinetic_energy": "O 80%", "motion": "stretches Al–O and Ga–O"}, {"frequency_cm-1": 670, "symmetry": "Au", "relative_intensity": null, "raman_active": false, "kinetic_energy": "O 77%", "motion": "stretches Ga–O and Al–O"}, {"frequency_cm-1": 682, "symmetry": "B1u (∥ c)", "relative_intensity": 0, "raman_active": false, "kinetic_energy": "O 88%", "motion": "stretches Al–O and Ga–O"}, {"frequency_cm-1": 682, "symmetry": "B1g", "relative_intensity": null, "raman_active": true, "kinetic_energy": "O 89%", "motion": "stretches Al–O"}, {"frequency_cm-1": 702, "symmetry": "Ag", "relative_intensity": null, "raman_active": true, "kinetic_energy": "O 88%", "motion": "turns O₂ groups"}, {"frequency_cm-1": 702, "symmetry": "B1g", "relative_intensity": null, "raman_active": true, "kinetic_energy": "O 93%", "motion": "turns O₂ groups"}, {"frequency_cm-1": 736, "symmetry": "B2u (∥ b)", "relative_intensity": 12, "raman_active": false, "kinetic_energy": "O 81%, Al 17%", "motion": "stretches Al–O"}, {"frequency_cm-1": 748, "symmetry": "B3u (∥ a)", "relative_intensity": 0, "raman_active": false, "kinetic_energy": "O 77%, Al 23%", "motion": "stretches Al–O"}, {"frequency_cm-1": 779, "symmetry": "B3u (∥ a)", "relative_intensity": 20, "raman_active": false, "kinetic_energy": "O 81%, Al 15%", "motion": "stretches Al–O"}, {"frequency_cm-1": 782, "symmetry": "B2u (∥ b)", "relative_intensity": 32, "raman_active": false, "kinetic_energy": "O 81%, Al 17%", "motion": "stretches Al–O"}, {"frequency_cm-1": 822, "symmetry": "B1g", "relative_intensity": null, "raman_active": true, "kinetic_energy": "O 91%", "motion": "stretches Al–O"}, {"frequency_cm-1": 832, "symmetry": "Ag", "relative_intensity": null, "raman_active": true, "kinetic_energy": "O 81%", "motion": "stretches Al–O and Ga–O"}, {"frequency_cm-1": 836, "symmetry": "B2g", "relative_intensity": null, "raman_active": true, "kinetic_energy": "O 71%, Al 27%", "motion": "stretches Al–O"}, {"frequency_cm-1": 838, "symmetry": "B1u (∥ c)", "relative_intensity": 77, "raman_active": false, "kinetic_energy": "O 71%, Al 27%", "motion": "stretches Al–O"}, {"frequency_cm-1": 839, "symmetry": "B3g", "relative_intensity": null, "raman_active": true, "kinetic_energy": "O 70%, Al 28%", "motion": "stretches Al–O"}, {"frequency_cm-1": 840, "symmetry": "Au", "relative_intensity": null, "raman_active": false, "kinetic_energy": "O 70%, Al 29%", "motion": "stretches Al–O"}, {"frequency_cm-1": 848, "symmetry": "Ag", "relative_intensity": null, "raman_active": true, "kinetic_energy": "O 92%", "motion": "stretches Al–O"}, {"frequency_cm-1": 856, "symmetry": "B3u (∥ a)", "relative_intensity": 19, "raman_active": false, "kinetic_energy": "O 84%, Al 15%", "motion": "stretches Al–O"}, {"frequency_cm-1": 860, "symmetry": "Ag", "relative_intensity": null, "raman_active": true, "kinetic_energy": "O 93%", "motion": "stretches Ga–O and Al–O"}, {"frequency_cm-1": 865, "symmetry": "B2u (∥ b)", "relative_intensity": 0, "raman_active": false, "kinetic_energy": "O 81%, Al 19%", "motion": "stretches Al–O"}, {"frequency_cm-1": 877, "symmetry": "B1g", "relative_intensity": null, "raman_active": true, "kinetic_energy": "O 91%", "motion": "stretches Ga–O"}, {"frequency_cm-1": 921, "symmetry": "B1g", "relative_intensity": null, "raman_active": true, "kinetic_energy": "O 86%", "motion": "stretches Al–O"}, {"frequency_cm-1": 948, "symmetry": "Ag", "relative_intensity": null, "raman_active": true, "kinetic_energy": "O 97%", "motion": "stretches O–O"}, {"frequency_cm-1": 961, "symmetry": "B1g", "relative_intensity": null, "raman_active": true, "kinetic_energy": "O 84%", "motion": "stretches O–O"}]}}, "ground_state": {"method": "r²SCAN", "program": "dft", "energy_above_hull_meV_per_atom": 111, "magnetic_order": "none"}, "notes_on_the_results": {"notes": ["No line or strength counts as a value, since the structure is unstable.", "The Born charges, as means over directions and each element's atoms, are 2.74 for Ga, 2.85 for Al and −1.69 for O. A line's dipole needn't follow from the mean Born charges, since their principal values run from −2.35 to −0.57 for O.", "An imaginary frequency means that in r²SCAN the crystal would distort along that vibration. Moving the atoms along the vibration at 39i cm⁻¹ would lower the space group to P2_1/c."]}, "run_times": {"this_property": ["r²SCAN DFPT Γ-point phonons, permittivity and Born charges with their ground state (32 atoms, 24 k-points, further k-points of its own for the field's response): 4.0 min on 4 vCPUs (Intel Xeon 6975P-C)."]}}